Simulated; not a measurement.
{"series": "A radical breaks one of a surface atom's bonds (the etchant: Cl; the surface: Si(100)-(2×1), with one Cl on each dimer atom; the site: 1; the atom's end groups: Cl; the atom's bonds to the solid: 3; the atom that the radical attacks: the reacting one; the atom's replaced neighbours: 1 Ge; the kind of bond: one to the solid)", "what_changes": "the bond", "about": "These values are gathered from the members' own records, and the series may have further members that aren't given here. A pair of members is compared in the methods that have both. The methods disagree on it if two put it in opposite orders, each by more than any stated margin, and it's otherwise too close to tell if one is within that margin. Signs are counted likewise. A percentage is null where the mean size is within the margin. Agreement between methods doesn't show that they're right.", "quantities": [{"quantity": "the adsorption energy, in eV", "methods_and_checks": [{"for": ["to *Ge (a back bond)"], "about": "Plane-wave PAW DFT on slabs in the DFT code, with no zero-point terms. A learned potential proposed the structures, r²SCAN+rVV10 converged them, and any other method is a single point on those. For five abstractions of H from silanes and germane by H or Br atoms in the gas, whose measured activation energies are 0.03 to 0.22 eV, r²SCAN+rVV10 and HSE06-D3(BJ) gave no barrier, and CCSD(T) on r²SCAN+rVV10's paths was 67% too low, so all missed our mark. The highest step of one atom's removal didn't predict the measured activation energies of eight whole etches of Si and SiO₂, and missed our mark. Three of those, all by halogens or their atoms, had a stage for which no path to a stable product was found, and the other five were off by 0.8 eV on average (about 80%). RPBE has no dispersion term, so can put a state that dispersion binds, as it does a large adsorbed molecule, far too high. The methods' agreement is therefore also counted without it."}, {"for": ["to *Si (a back bond)", "to *SiCl (a dimer bond)"], "about": "Plane-wave PAW DFT on slabs in the DFT code, with no zero-point terms. A learned potential proposed the structures, r²SCAN+rVV10 converged them, and any other method is a single point on those. For five abstractions of H from silanes and germane by H or Br atoms in the gas, whose measured activation energies are 0.03 to 0.22 eV, r²SCAN+rVV10 and HSE06-D3(BJ) gave no barrier, and CCSD(T) on r²SCAN+rVV10's paths was 67% too low, so all missed our mark. The highest step of one atom's removal didn't predict the measured activation energies of eight whole etches of Si and SiO₂, and missed our mark. Three of those, all by halogens or their atoms, had a stage for which no path to a stable product was found, and the other five were off by 0.8 eV on average (about 80%). RPBE has no dispersion term, so can put a state that dispersion binds, as it does a large adsorbed molecule, far too high. The methods' agreement is therefore also counted without it. A value “on a cluster” is a hybrid's on the slab, corrected to the named method on a cluster that is cut from it, and so isn't independent of that hybrid's."}], "members": [{"member": "to *Ge (a back bond)", "note": "Its own record lists a doubt. One of its states has partly filled levels, and so no true spin state.", "r²SCAN+rVV10": -0.28, "rev-vdW-DF2": -0.41, "RPBE": -0.13}, {"member": "to *Si (a back bond)", "note": "Its own record lists a doubt.", "r²SCAN+rVV10": -0.28, "CCSD(T) on a cluster": -0.07, "rev-vdW-DF2": -0.41, "RPBE": -0.14, "ωB97M-V on a cluster": -0.1}, {"member": "to *SiCl (a dimer bond)", "note": "Its own record lists a doubt.", "r²SCAN+rVV10": -0.3, "HSE06-D3(BJ)": -0.24, "rev-vdW-DF2": -0.42, "RPBE": -0.12, "ωB97M-V on a cluster": -0.13}]}, {"quantity": "the reaction energy, in eV", "methods_and_checks": [{"for": ["to *Ge (a back bond)"], "about": "Plane-wave PAW DFT on slabs in the DFT code, with no zero-point terms. A learned potential proposed the structures, r²SCAN+rVV10 converged them, and any other method is a single point on those. For five abstractions of H from silanes and germane by H or Br atoms in the gas, whose measured activation energies are 0.03 to 0.22 eV, r²SCAN+rVV10 and HSE06-D3(BJ) gave no barrier, and CCSD(T) on r²SCAN+rVV10's paths was 67% too low, so all missed our mark. The highest step of one atom's removal didn't predict the measured activation energies of eight whole etches of Si and SiO₂, and missed our mark. Three of those, all by halogens or their atoms, had a stage for which no path to a stable product was found, and the other five were off by 0.8 eV on average (about 80%). RPBE has no dispersion term, so can put a state that dispersion binds, as it does a large adsorbed molecule, far too high. The methods' agreement is therefore also counted without it."}, {"for": ["to *Si (a back bond)", "to *SiCl (a dimer bond)"], "about": "Plane-wave PAW DFT on slabs in the DFT code, with no zero-point terms. A learned potential proposed the structures, r²SCAN+rVV10 converged them, and any other method is a single point on those. For five abstractions of H from silanes and germane by H or Br atoms in the gas, whose measured activation energies are 0.03 to 0.22 eV, r²SCAN+rVV10 and HSE06-D3(BJ) gave no barrier, and CCSD(T) on r²SCAN+rVV10's paths was 67% too low, so all missed our mark. The highest step of one atom's removal didn't predict the measured activation energies of eight whole etches of Si and SiO₂, and missed our mark. Three of those, all by halogens or their atoms, had a stage for which no path to a stable product was found, and the other five were off by 0.8 eV on average (about 80%). RPBE has no dispersion term, so can put a state that dispersion binds, as it does a large adsorbed molecule, far too high. The methods' agreement is therefore also counted without it. A value “on a cluster” is a hybrid's on the slab, corrected to the named method on a cluster that is cut from it, and so isn't independent of that hybrid's."}], "members": [{"member": "to *Ge (a back bond)", "note": "Its own record lists a doubt. One of its states has partly filled levels, and so no true spin state.", "r²SCAN+rVV10": -1.55, "HSE06-D3(BJ)": -1.46, "rev-vdW-DF2": -1.58, "RPBE": -0.84}, {"member": "to *Si (a back bond)", "note": "Its own record lists a doubt.", "r²SCAN+rVV10": -1.46, "CCSD(T) on a cluster": -1.18, "HSE06-D3(BJ)": -1.4, "rev-vdW-DF2": -1.47, "RPBE": -0.72, "ωB97M-V on a cluster": -1.37}, {"member": "to *SiCl (a dimer bond)", "note": "Its own record lists a doubt.", "r²SCAN+rVV10": -1.6, "HSE06-D3(BJ)": -1.6, "rev-vdW-DF2": -1.56, "RPBE": -0.74, "ωB97M-V on a cluster": -1.57}], "agreement": {"margin": 0.03, "all methods but RPBE and CCSD(T) on a cluster and ωB97M-V on a cluster": {"on_each_member's_sign": {"agree": 3, "disagree": 0}, "on_each_pair's_order": {"agree": 2, "disagree": 0, "too_close_to_tell": 1}}, "all methods": {"on_each_member's_sign": {"agree": 3, "disagree": 0}, "on_each_pair's_order": {"agree": 1, "disagree": 1, "too_close_to_tell": 1}}, "HSE06-D3(BJ) against r²SCAN+rVV10": {"on_each_member's_sign": {"agree": 3, "disagree": 0}, "on_each_pair's_order": {"agree": 3, "disagree": 0}, "mean_difference": 0.05, "mean_absolute_difference_as_percent_of_the_mean_size": 3.3, "mean_absolute_difference_in_changes_between_members_as_percent_of_their_mean_size": 64.3}, "rev-vdW-DF2 against r²SCAN+rVV10": {"on_each_member's_sign": {"agree": 3, "disagree": 0}, "on_each_pair's_order": {"agree": 2, "disagree": 0, "too_close_to_tell": 1}, "mean_difference": 0.0, "mean_absolute_difference_as_percent_of_the_mean_size": 1.7, "mean_absolute_difference_in_changes_between_members_as_percent_of_their_mean_size": 50.0}, "RPBE against r²SCAN+rVV10": {"on_each_member's_sign": {"agree": 3, "disagree": 0}, "on_each_pair's_order": {"agree": 1, "disagree": 1, "too_close_to_tell": 1}, "mean_difference": 0.77, "mean_absolute_difference_as_percent_of_the_mean_size": 50.1, "mean_absolute_difference_in_changes_between_members_as_percent_of_their_mean_size": 107.1}, "ωB97M-V on a cluster against r²SCAN+rVV10": {"on_each_member's_sign": {"agree": 2, "disagree": 0}, "on_each_pair's_order": {"agree": 1, "disagree": 0}, "mean_difference": 0.06, "mean_absolute_difference_as_percent_of_the_mean_size": 3.9, "mean_absolute_difference_in_changes_between_members_as_percent_of_their_mean_size": 42.9}}}]}